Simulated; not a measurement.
{"formula": "CaSi2B2O8", "space_group": "Pnma", "property": "relaxed structure and ground state", "method": {"name": "r²SCAN+rVV10", "program": "dft", "in_general": "The crystal is relaxed with density functional theory in a plane-wave PAW code, using r²SCAN+rVV10, with spin. That is r²SCAN, a meta-GGA functional, with the nonlocal rVV10 term for dispersion forces. DFT starts from a learned potential's guess (PET-MAD or PET-OMat) where that lies near the starting structure, and from the starting structure too where the guess goes far. A few collinear magnetic orders are tried wherever a moment survives, and the relaxation keeps the starting symmetry unless such an order lowers it. All this is at 0 K, for perfectly ordered crystals, without zero-point energy, spin–orbit coupling or a Hubbard U."}, "structure": {"cell": {"a": 7.987, "b": 7.721, "c": 8.746}, "sites": [["Ca", "4c", 0.1173, 0.25, 0.0774], ["Si", "8d", 0.0516, 0.056, 0.6928], ["B", "8d", 0.2435, 0.0797, 0.4203], ["O", "4c", 0.3197, 0.25, 0.4295], ["O", "4c", 0.4823, 0.25, 0.8374], ["O", "8d", 0.102, 0.0797, 0.3145], ["O", "8d", 0.1244, 0.0434, 0.866], ["O", "8d", 0.194, 0.0043, 0.5691]], "relaxed_in": "r²SCAN+rVV10", "starting_structure": "a measured one from the Crystallography Open Database", "before_relaxation": {"space_group": "Pnma", "cell": {"a": 8.037, "b": 7.722, "c": 8.757}, "sites": [["Ca", "4c", 0.1145, 0.25, 0.0765], ["Si", "8d", 0.0533, 0.0557, 0.6925], ["B", "8d", 0.2411, 0.0794, 0.4192], ["O", "4c", 0.3162, 0.25, 0.4282], ["O", "4c", 0.4863, 0.25, 0.836], ["O", "8d", 0.1004, 0.0782, 0.3135], ["O", "8d", 0.1263, 0.0423, 0.865], ["O", "8d", 0.1929, 0.0032, 0.568]]}}, "values": {"volume_Å3_per_atom": 10.37, "density_g_per_cm3": 3.03, "formation_energy_eV_per_atom": -3.033, "cohesive_energy_eV_per_atom": 6.67, "band_gap_eV": 6.43, "least_direct_gap_eV": 6.43, "magnetic_order": "none"}, "measured": ["Measured at 298 K: a = 8.037 Å, b = 7.722 Å and c = 8.757 Å (Sugiyama and Takéuchi, Zeitschrift für Kristallographie 173, 293, 1985; COD 9011472). The relaxed volume is 0.8% smaller. In the measured cell, the relaxed fractional coordinates put every atom within 0.04 Å of its measured place."], "notes_on_the_results": {"notes": ["Relaxed CaSi₂B₂O₈: space group Pnma, 52 atoms in the primitive cell, 10.37 Å³ per atom, 3.03 g/cm³", "Neighbours: Ca has 7 O at 2.38 to 2.48 Å [2 more O at 3.02 Å]. Si has 4 O (1 at 1.61, 2 at 1.62 and 1 at 1.63 Å) [SiO₄ tetrahedron]. B has 4 O at 1.45 to 1.50 Å. O1 has 2 B at 1.45 Å (130° apart) and 1 Ca at 2.38 Å. O2 has 2 Si at 1.62 Å (135° apart). O3, O4 and O5 have 1 B at 1.46 to 1.50 Å, 1 Si at 1.61 to 1.63 Å (B–O–Si 126 to 133°) and 1 Ca at 2.44 to 2.48 Å. The shortest Si–Si distance is 3.00 Å and Ca–Si 3.38 Å.", "Formation energy: −3.033 eV per atom, from fcc Ca (space group Fm-3m), Si (space group Fd-3m), α-rhombohedral B (space group R-3m) and O₂ molecules.", "Magnetism: no moments survive from a start with parallel spins.", "Band gap (r²SCAN+rVV10): 6.43 eV, direct, at Γ."]}, "run_times": {"this_calculation": ["The learned potential PET-MAD, first guess at the structure, which DFT may not use (52 atoms): 14 s on 4 vCPUs (Intel Xeon).", "r²SCAN+rVV10 single point, 2 runs (52 atoms): 14 s (96 k-points) and 16 s (3×3×3 k-mesh, spin-polarised) on 16 vCPUs.", "r²SCAN+rVV10 relaxation (52 atoms, 3×3×3 k-mesh, 7 steps): 14 s on 16 vCPUs (AMD EPYC).", "r²SCAN+rVV10 single point with band energies, 2 runs (52 atoms, 3×3×3 k-mesh): 7 s (bands at 4 k-points) and 19 s (bands at 42 k-points) on 16 vCPUs (AMD EPYC).", "Together these used 20 vCPU-minutes."]}}